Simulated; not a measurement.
{"formula": "Mn2Al3", "space_group": "P-1", "property": "plasma frequency and Fermi velocity", "method": {"name": "r²SCAN", "program": "The DFT code and BoltzTraP2 26.3.1", "known_error": "In our tests on 28 metals, its plasma frequencies missed the measured ones by 13% in the median and were mostly too high, most of all in the magnets Fe and FeSn, at 1.7 and 2.6 times the measured."}, "notes": ["BoltzTraP2 interpolated the bands from 2914 irreducible k-points. The sums over the Fermi surface are at 300 K, without spin–orbit coupling. The plasma frequency is Drude's, unscreened. All electrons are taken to have one mean free path λ, which isn't calculated. Correlations that make electrons heavier are left out.", "These are the figures of the magnetic order that is given, and can change much with that order.", "The remaining notes are on the crystal's structure and ground state.", "r²SCAN can give a metal moments that are too large, or that the real one lacks, and can choose the wrong order.", "r²SCAN's large moments on Mn made several metals' volumes over 5% too large in our tests."], "caution": "The crystal's structure or ground state is in some doubt; see the notes after the results.", "structure": {"cell": {"a": 4.748, "b": 4.77, "c": 7.096, "alpha": 82.78, "beta": 71.03, "gamma": 68.47}, "sites": [["Mn", "2i", 0.0457, 0.2525, 0.4056], ["Mn", "2i", 0.3379, 0.7562, 0.8094], ["Al", "2i", 0.1445, 0.7518, 0.208], ["Al", "2i", 0.2472, 0.2523, 0.0071], ["Al", "2i", 0.4561, 0.2493, 0.5936]], "relaxed_in": "r²SCAN", "starting_structure": "a calculated one from the Alexandria database"}, "values": {"plasma_frequency_eV": 2.34, "rms_fermi_velocity_1e5_m_per_s": 2.66, "resistivity_times_mean_free_path_1e-16_ohm_m2": 26.1, "lowest_plasma_frequency_eV": 2.04, "highest_plasma_frequency_eV": 2.65, "resistivity_times_mean_free_path_along_best_axis_1e-16_ohm_m2": 21.5, "resistivity_times_mean_free_path_along_worst_axis_1e-16_ohm_m2": 32.9}, "ground_state": {"method": "r²SCAN", "program": "dft", "energy_above_hull_meV_per_atom": 31, "magnetic_order": "antiferromagnetic"}, "notes_on_the_results": {"notes": ["The plasma frequency is 2.65 eV at 17° from the normal to the bc plane, 2.28 at 15° from c and 2.04 at 26° from [11−1], with a root mean square of 2.34. On their own k-mesh, these sums have 0.42 states per eV and atom at the Fermi level.", "The resistivity times λ is 21.5 × 10⁻¹⁶ Ω m² at 16° from the normal to the bc plane, 26.2 at 7° from [111] and 32.9 at 22° from [11−1], with a harmonic mean of 26.1.", "The remaining notes are on the crystal's structure and ground state.", "The crystal's relaxation began in space group Fdd2 with 10 atoms in the primitive cell, and didn't keep that symmetry.", "Against the structure on which the magnetic orders were first compared, the lowest one's relaxation strains the crystal by up to 7.5% and shifts atoms by up to 0.34 Å."]}, "run_times": {"this_property": ["r²SCAN single point with band energies, 14 runs (20 atoms, 315 k-points, spin-polarised): from 50 s (bands at 136 k-points) to 70 s (bands at 486 k-points) on 16 vCPUs (AMD EPYC), summing to 14 min.", "BoltzTraP2, band interpolation and Boltzmann transport, 4 runs (20 atoms, 18 bands): from 3 s (136 irreducible k-points) to 49 s (2,914 irreducible k-points) on 4 vCPUs (AMD EPYC), summing to 62 s.", "Together these used 3.7 vCPU-hours."]}}